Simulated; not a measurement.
{"formula": "PdAl", "space_group": "P2_13", "property": "surface energy and work function", "of": {"face": "(1 0 0)", "termination": "PdAl, with PdAl at 0.96 Å beneath it as cut"}, "method": {"name": "r²SCAN on a slab", "program": "our DFT code", "known_error": "In our r²SCAN tests, work functions were 0.2 eV too low on average and up to 0.7 (37 faces of 16 crystals), and five elements' mean surface energies within 21% of measurement; compounds' are untested."}, "notes": ["The surface stress is rough: in our test on one face of a metal, it went from 0.8 to 1.9 N/m with the mesh and the thickness.", "The cut breaks 25.4 Pd–Al (2.56 to 2.65 Å), 16.9 Al–Al (3.01 Å) and 16.9 Pd–Pd (3.00 Å) bonds per nm², for the two new faces together.", "The slab is bare and stoichiometric. A learned potential (PET-OMat) chose its cut and starting positions, from which r²SCAN relaxed it. A reconstruction may have been missed, and no other thickness was tried."], "caution": "The crystal's structure or ground state is in some doubt; see the notes after the results.", "structure": {"cell": {"a": 4.865}, "sites": [["Pd", "4a", 0.1023, 0.1023, 0.1023], ["Al", "4a", 0.4056, 0.4056, 0.4056]], "relaxed_in": "r²SCAN", "starting_structure": "a calculated one from the Materials Project", "slab": {"atoms": 24, "thickness_A": 14.6, "surface_cell": {"a": 4.86, "b": 4.86, "gamma": 90.0}}}, "values": {"surface_energy_J_per_m2": 1.52, "work_function_eV": 4.37, "tensile_surface_stress_averaged_over_directions_N_per_m": 1.0, "outer_atoms_move_out_from_slab_middle_A": {"Al": -0.17, "Pd": -0.16}}, "ground_state": {"method": "r²SCAN", "program": "our DFT code", "energy_above_hull_meV_per_atom": 0, "magnetic_order": "none"}, "notes_on_the_results": {"notes": ["The remaining notes are on the crystal's structure and ground state.", "Only estimates put some other structures of this formula higher, so one may still be lower. They rest partly on a stored DFT result in VASP's r²SCAN+rVV10, shifted by a fit to the scale of our DFT code's r²SCAN, and partly on a structure that a learned potential relaxed, and DFT didn't."]}, "run_times": {"this_property": ["The learned potential PET-OMat, screening and relaxations of candidate slabs, 3 runs (at most 112 atoms): from 38 s (1 face) to 1.8 min (8 faces) on 16 vCPUs, summing to 3.3 min.", "Our DFT code, r²SCAN relaxation in a fixed cell, 5 runs (cell with vacuum): from 2.0 min (24 atoms, 48 k-points, 4 steps) to 16 min (64 atoms, 24 k-points, 4 steps) on 16 vCPUs, summing to 24 min.", "Our DFT code, r²SCAN single point, 6 runs: from 41 s (32 atoms, 64 k-points, cell with vacuum) to 5.0 min (64 atoms, 40 k-points, cell with vacuum) on 16 vCPUs (AMD EPYC), summing to 10 min.", "Our DFT code, r²SCAN single point, 3 runs (8 atoms): from 59 s (1,536 k-points) to 1.8 min (1,824 k-points) on 4 vCPUs (Intel Xeon), summing to 4.2 min.", "Together these used 10 vCPU-hours.", "These runs were for 5 cuts of its faces together."]}}